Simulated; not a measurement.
{"formula": "YbPdTl", "space_group": "P-62m", "property": "Bader charges", "method": {"name": "r²SCAN, with Bader's analysis of the density", "program": "our DFT code", "known_error": "In our tests on over 100 crystals, our DFT code's and VASP's mean charges of an element differed by 0.01 e in the median, and by about 0.3 e at most, in perchlorates, where our DFT code's match a calculation with all the electrons."}, "notes": ["Sites are numbered by element in the order of the structure's list, and are given only where an element's atoms differ by 0.05 e or more.", "A Bader charge is not an oxidation state: in a salt it's usually smaller, and in an alloy it also counts how the atoms share the space.", "Our own script averages the atoms' charges, and gives any maximum of the density on a bond between two like atoms of a non-metal or metalloid to those atoms.", "Electrons between the atoms, as in an electride, count as an atom's unless the density has a maximum there.", "The values leave out spin–orbit coupling.", "The remaining notes are on the crystal's structure and ground state.", "r²SCAN binds trivalent Yb too weakly, by about 0.6 eV for each Yb atom beyond its usual error, and divalent YbCl₂ by 0.4, in our tests against measurement. It also puts Yb's filled 4f levels too high, which narrows the gap of a compound of divalent Yb or closes it."], "caution": "The crystal's structure or ground state is in some doubt; see the notes after the results.", "structure": {"cell": {"a": 7.75, "c": 3.866}, "sites": [["Yb", "3f", 0.4004, 0, 0], ["Pd", "1a", 0, 0, 0], ["Pd", "2d", "1/3", "2/3", 0.5], ["Tl", "3g", 0.7325, 0, 0.5]], "relaxed_in": "r²SCAN", "starting_structure": "a measured one from the Crystallography Open Database"}, "values": {"mean_charges_e": {"Yb": 1.4, "Pd": -1.02, "Tl": -0.38}, "charges_of_unlike_sites_e": {"Pd1": -0.74, "Pd2": -1.16}, "mean_basin_volumes_Å3": {"Yb": 16.8, "Pd": 24.1, "Tl": 26.1}}, "ground_state": {"method": "r²SCAN", "program": "our DFT code", "energy_above_hull_meV_per_atom": 0, "magnetic_order": "none"}, "notes_on_the_results": {"notes": ["The remaining notes are on the crystal's structure and ground state.", "Learned potentials relaxed some other structures of this formula and put them higher, and DFT didn't calculate them, so one may still be lower.", "Spin–orbit coupling takes the ground state's density of states at the Fermi level from 0.82 to 1.55 per eV per atom. So large a change may come from a sharp peak, and is then unreliable."]}, "run_times": {"this_property": ["Our DFT code, r²SCAN single point with Bader charges (9 atoms, 637 k-points): 53 s on 4 vCPUs (AMD EPYC)."]}}